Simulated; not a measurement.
{"film": "amorphous InGaZnO₄ of low density (5.24 g/cm³)", "defect": "one added H", "method": "Plane-wave PAW DFT in VASP 6.6.1, with the potentials In_d, Ga_d_GW, Zn, O and H, at 450 eV, in a periodic amorphous cell of about 72 metal atoms, made self-consistent at the one k-point (¼, ¼, ¼). Each run begins with a rough one in PBEsol, which in a charged cell gives a BRMIX warning, as it starts from neutral atoms. Every run is a single point at a structure that r²SCAN relaxed in our DFT code, in a cell that a learned potential had quenched. A defect's structure is a minimum from a search about one site. It needn't be the lowest there, nor its charge the stable one. The cell has one defect for about 100 O, and a uniform background cancels any charge. Its O are matched to the perfect film's by the least movement, which also names any vacant site, and a distance from the defect is from the nearest of that site and its H. r²SCAN and LAK are meta-GGAs, and HSE06 is a screened hybrid. A shift is a core electron's binding energy, as XPS sees it, less its element's mean in the perfect cell. An initial-state shift has no hole, and is that of the depth of r²SCAN's 1s level, for the metals too. A shift with the hole comes from the cost in total energy of taking an electron from one atom's O 1s, In 3d, Ga 2p or Zn 2p shell and out of the cell, while the valence electrons relax, without spin, and the atoms and the other core electrons are held. That cost less the 1s level's depth is set against its mean over eight O, or two atoms of that metal, drawn at random from the perfect cell, and the difference is added to the initial-state shift. A defect's cell is aligned with the perfect one on the levels of the half of the atoms that lie furthest from the defect. The atoms described are any hydroxyl's O, the nearest metal to any H on metal and, where electrons are trapped, the nearby metal or pair of metals whose spheres gain most s electrons in r²SCAN. Beside an H, those must also match the metals that hold the electrons in our DFT code. If that leaves no O or no metal, the most changed one is added, which is that within 4 Å whose 1s level the defect moves most, up or down. In, Ga and Zn count as bonded to O within 2.65, 2.35 and 2.5 Å, and to H within 2.45, 2.2 and 2.25, and H to O within 1.3.", "film's_making": "The film is modelled by 8 cubic, periodic and stoichiometric cells of 168 atoms, with no surface and no hydrogen of their own. A learned potential cooled each from a melt, at 10 K/ps from 1,900 to 700 K, in a swollen box that it then released, which left it less dense, with wider voids. r²SCAN relaxed the cells to zero pressure, though a cube keeps a shear stress of about 1 GPa, and aged them: it put a vacancy (neutral, and +2) or a proton at each O, or a hydride beside each metal atom, relaxed, undid that and relaxed again, and kept any form that was over 0.04 eV lower with no O–O or metal–metal bond. A wider search can still find lower ones. A sputtered or ALD film isn't made so, and its structure may differ.", "known_errors": "An initial-state shift can have the wrong sign beside a defect: in our first 450 or so defects, r²SCAN's hole added 0.4 to 1.0 eV at a hydroxyl, and took 0.3 to 1.0 eV from a metal with trapped electrons, 0.2 ± 0.1 from a hydride's metal and 0.1 ± 0.2 from an O beside a vacancy. Beside a charged defect that was alone, with no free carriers, the shifts would be roughly 0.2 eV higher for each positive charge and lower for each negative one, which can be 100% of them, and that isn't added. The few drawn atoms leave the zero of the shifts with a hole unsure by about 0.04 eV, or 8% of a shift of 0.5 eV. In five defects' cells, a cutoff of 600 eV or four k-points moved r²SCAN's shifts by at most 0.01 eV, or 2% of their mean size. Between gases, such shifts were within about 5% of those of PySCF with all electrons, though each metal had only two or three gases. No larger cell was tried, and no second code has repeated a film.", "lab_check": "Against hydroxyls' measured O 1s shifts in eight crystalline hydroxides and oxyhydroxides, r²SCAN's were 14% (0.16 eV) off on average, mostly too small, which passes our bar of 25%. LAK's and HSE06's were 12% off. In amorphous InGaZnO₄, ZnGa₂O₄ and ZnAl₂O₄, seven separations of O 1s from a metal's line, less the same in that metal's own oxide, were 92% (0.23 eV) off in r²SCAN, which misses that bar, though the sources themselves scatter by 0.1 to 0.3 eV. The shifts of metal–metal bonds in GaSe and InSe had the right sign and were 33% too small, but are too few for a test. No shift at a vacancy or a hydride was checked.", "series": "XPS shifts: added H atoms in amorphous InGaZnO₄ of low density (5.24 g/cm³)", "cell": {"name": "cell 3, site 79", "atoms_with_no_defect": "In24 Ga24 Zn24 O96", "side_Å": 13.47, "film's_density_g/cm³": 5.24}, "charge": "−1", "hydrogen_is": "H on metal", "atoms_within_4_Å_of_the_defect_or_described_below,_by_their_numbers_in_this_cell,_xyz_in_Å": "H 168: 0.00 0.00 0.00; In 1: -0.31 -1.01 1.45; In 6: -0.90 1.67 -0.26; O 130: -0.46 -2.18 -0.76; O 98: 1.15 1.96 -0.67; O 147: -1.96 0.90 1.46; Zn 69: 2.06 1.34 0.94; O 79: 0.83 0.55 2.48; Ga 24: 0.70 -1.66 -2.09; O 150: -2.20 1.04 -1.80; O 113: 0.12 -0.13 -3.04; O 151: 2.31 -0.93 -1.79; O 129: 1.22 -2.29 1.95; In 13: 1.88 1.11 -2.60; Ga 32: -2.22 -2.26 -1.29; O 78: 3.36 -0.14 0.79; O 107: -3.31 -1.17 -0.25; In 22: -0.75 2.01 2.97; Ga 45: -1.70 0.04 -3.30; O 75: -1.77 -1.87 2.68; O 155: 0.11 3.38 1.64; Ga 28: -3.81 0.48 -0.96; O 77: -1.24 3.68 -0.75", "about_this_form": ["This form came from a search for H on metal, which usually isn't the lowest at this charge: in r²SCAN a hydroxyl beside a metal–metal bond is often lower.", "The film doesn't go back once this defect is undone, so its changes include a lasting rearrangement."], "atoms": [{"line": "O 1s of atom 130", "is": "the most changed O within 4 Å", "neighbours_(and_how_many_O_each_metal_has)": "Ga at 1.84 Å (4 O), Ga at 1.84 Å (4 O), In at 2.50 Å (5 O)", "from_the_defect_Å": 2.35, "in_the_perfect_film": "Ga at 1.86 Å (4 O), Ga at 1.87 Å (4 O), In at 2.23 Å (5 O)", "moved_from_there_Å": 0.47, "initial-state_shift_in_r²SCAN_eV": -0.1, "of_which_the_change_from_the_perfect_film_eV": -0.6, "shift_with_the_hole_eV": {"r²SCAN": -0.15, "LAK": -0.12, "HSE06": -0.14}}, {"line": "In 3d of atom 1", "is": "the nearest metal to an H on metal", "neighbours": "O at 2.06, 2.10, 2.18, 2.50 and 2.52 Å; H at 1.79 Å; nearest metal Zn at 3.16 Å", "from_the_defect_Å": 1.79, "in_the_perfect_film": "O at 2.05, 2.12, 2.12, 2.15 and 2.23 Å; nearest metal Zn at 3.22 Å", "moved_from_there_Å": 0.02, "initial-state_shift_in_r²SCAN_eV": 0.2, "of_which_the_change_from_the_perfect_film_eV": 0.19, "shift_with_the_hole_eV": {"r²SCAN": 0.05, "LAK": 0.06, "HSE06": 0.08}}], "other_atoms_within_4_Å": {"columns": "the atom (and its neighbours), its distance from the defect in Å, its initial-state shift in r²SCAN, and the change in that from the perfect film, in eV", "rows": ["In 6 (4 O and 1 H, was 4 O) 1.92 0.18 0.20", "O 98 (In2Zn2, was In2Zn) 2.37 -0.20 0.03", "O 147 (In3Ga, was In3) 2.60 0.00 0.16", "Zn 69 (4 O) 2.64 -0.06 0.09", "O 79 (In3Zn) 2.67 -0.18 0.04", "Ga 24 (4 O) 2.76 -0.22 -0.18", "O 150 (InGa2) 3.02 0.09 -0.08", "O 113 (InGa2) 3.04 0.08 -0.04", "O 151 (InGa2) 3.07 -0.62 -0.02", "O 129 (In2Zn) 3.25 -0.44 -0.12", "In 13 (6 O) 3.39 -0.31 0.08", "Ga 32 (4 O) 3.42 -0.23 -0.22", "O 78 (InGaZn) 3.46 -0.36 -0.01", "O 107 (Ga2Zn) 3.52 -0.12 -0.05", "In 22 (6 O) 3.66 -0.36 0.10", "Ga 45 (4 O) 3.71 0.01 0.00", "O 75 (In2Ga) 3.72 0.36 0.12", "O 155 (InZn2) 3.76 -0.69 -0.19", "Ga 28 (4 O) 3.96 -0.42 -0.08", "O 77 (InZn3) 3.96 0.01 -0.32"]}, "initial-state_shifts_in_r²SCAN_of_the_cell's_96_O": {"mean_change_from_the_perfect_film_of_the_13_within_4_Å_eV": -0.08, "greatest_eV": {"here": 1.04, "at_the_same_sites_in_the_perfect_film": 1.15}, "number_over_+0.8_eV": {"here": 3, "at_the_same_sites_in_the_perfect_film": 4}}, "rough_addition_to_the_shifts_beside_the_defect_if_it_were_alone,_with_no_background_or_free_carriers,_as_a_point_charge_in_the_film's_calculated_static_permittivity_eV": -0.25, "mean_seconds_for_one_hole_on_16_vCPUs,_with_the_last_two_starting_from_r²SCAN's_orbitals": {"the start in PBEsol": 226, "r²SCAN": 418, "LAK": 508, "HSE06": 2428}, "run_times": ["r²SCAN ground state, with core levels and field gradients, in VASP, 2 runs (168 to 169 atoms): 489 to 925 s each on 16 vCPUs (Intel Xeon).", "single points with a core hole in r²SCAN, then LAK, then HSE06, in VASP, 2 runs (169 atoms): 3,328 to 3,840 s each on 16 vCPUs (AMD EPYC, Intel Xeon).", "LAK ground state, with core levels and field gradients, in VASP (169 atoms): 1,425 s on 16 vCPUs (AMD EPYC).", "HSE06 ground state, with core levels and field gradients, in VASP (169 atoms): 3,218 s on 16 vCPUs (Intel Xeon)."]}